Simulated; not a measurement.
{"formula": "Li3FeAl2O6", "space_group": "C2/m", "property": "Bader charges", "method": {"name": "r²SCAN+U (U = 2.5 eV on Fe), with Bader's analysis of the density", "program": "our DFT code", "known_error": "In our tests on over 100 crystals, our DFT code's and VASP's mean charges of an element differed by 0.01 e in the median, and by about 0.3 e at most, in perchlorates, where our DFT code's match a calculation with all the electrons."}, "notes": ["A Bader charge is not an oxidation state: in a salt it's usually smaller, and in an alloy it also counts how the atoms share the space.", "Our own script averages the atoms' charges, and gives any maximum of the density on a bond between two like atoms of a non-metal or metalloid to those atoms.", "The remaining notes are on the crystal's structure and ground state.", "In our tests on oxides, the gap in r²SCAN with a U missed measured ones by 0.5 eV on average, and was about as often too wide as too narrow.", "r²SCAN+U can choose the wrong magnetic order, or give one to a crystal that really has none."], "values": {"mean_charges_e": {"Li": 0.9, "Fe": 1.88, "Al": 2.58, "O": -1.62}, "mean_basin_volumes_Å3": {"Li": 2.9, "Fe": 7.2, "Al": 3.1, "O": 13.1}}, "structure": {"cell": {"a": 4.946, "b": 8.568, "c": 5.034, "beta": 109.13}, "sites": [["Li", "2a", 0, 0, 0], ["Li", "4g", 0, 0.3312, 0], ["Fe", "2d", 0, 0.5, 0.5], ["Al", "4h", 0, 0.1666, 0.5], ["O", "4i", 0.2245, 0, 0.7204], ["O", "8j", 0.2474, 0.3257, 0.7188]], "relaxed_in": "r²SCAN+U (U = 2.5 eV on Fe)", "starting_structure": "a calculated one from the Materials Project"}, "ground_state": {"method": "r²SCAN+U", "program": "our DFT code", "energy_above_hull_meV_per_atom": 22, "magnetic_order": "antiferromagnetic"}, "run_times": {"this_property": ["Our DFT code, r²SCAN+U single point with Bader charges (24 atoms, 256 k-points, spin-polarised): 42 s on 16 vCPUs (Intel Xeon)."]}}